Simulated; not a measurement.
{"formula": "RbMnBr3", "space_group": "P6_3/mmc", "property": "orbital make-up of the electronic states", "method": {"name": "r²SCAN+U+rVV10 (U = 1.7 eV on Mn), with Löwdin's projections of the states", "program": "our DFT code", "known_error": "In our tests on eleven compounds of Cr to Ni, VASP's U, which acts on other orbitals than our DFT code's, gave the d states 1 to 9 points more of the valence edge, in one made the lowest empty state another band's, and moved the d states' centre up by up to 0.4 eV and the anion's p down by up to 0.6 in the five where those were compared, while another choice of orbitals often changes a share by 10 to 60% of itself."}, "notes": ["Our DFT code projects the states on free atoms' orbitals, made orthogonal by Löwdin's method, and our own script averages over energy, so counts and shares are approximate.", "A shell's centre is the mean energy of the middle 80% of its filled states, over all its element's atoms, and its marks are the means around their 10% and 90% points. Its count includes its share of the bonds, so a formally empty shell has one too.", "Energies are from the valence-band top, and states are counted down to −12 eV, or −17 for Rb 4p and Br 4p. A shell may have gaps between its marks, so its centre is a mean and needn't be a level. Weight in a distant band can pull a mark far out, and the centre too.", "The U lowers the filled states of the shell that it acts on and raises the empty ones, so these figures depend on its size.", "The shares of the highest filled and the lowest empty state are means over any states that are degenerate with them. Those within 0.3 eV can differ, since a flatter band nearby can outweigh that state.", "The rest of the states lies in shells that aren't named, such as most elements' outer s, or in no orbital, as between the atoms. At the lowest empty state it is so large that the named shells are a poor description. Most metals' empty p shells aren't projected on, so their neighbours' counts and shares take in part of that weight.", "These states are calculated without spin–orbit coupling, which would split Br 4p and Rb 4p.", "The remaining notes are on the crystal's structure and ground state.", "In our tests on five chlorides and bromides, the gap in r²SCAN with a U was up to 1.5 eV too narrow.", "r²SCAN+U+rVV10 can choose the wrong magnetic order, or give one to a crystal that really has none."], "values": {"filled_shells": {"Rb 4p": {"electrons_per_atom": 6.0, "centre_eV": -9.95, "lower_mark_eV": -10.0, "upper_mark_eV": -9.9}, "Mn 3d": {"electrons_per_atom": 5.2, "centre_eV": -3.2, "lower_mark_eV": -4.0, "upper_mark_eV": -1.0}, "Br 4p": {"electrons_per_atom": 5.6, "centre_eV": -1.96, "lower_mark_eV": -3.8, "upper_mark_eV": -0.6}}, "shares_within_0.3_eV_of_the_valence_band_top_percent": {"Br 4p": 76, "Mn 3d": 23, "the rest": 1}, "shares_within_0.3_eV_of_the_conduction_band_bottom_percent": {"Mn 3d": 88, "Br 4p": 4, "the rest": 8}, "shares_of_the_highest_filled_state_percent": {"Br 4p": 77, "Mn 3d": 22, "the rest": 1}, "shares_of_the_lowest_empty_state_percent": {"Mn 3d": 47, "Br 4p": 9, "the rest": 43}}, "structure": {"cell": {"a": 7.427, "c": 6.399}, "sites": [["Rb", "2c", "1/3", "2/3", 0.25], ["Mn", "2a", 0, 0, 0], ["Br", "6h", 0.8331, 0.6662, 0.25]], "relaxed_in": "r²SCAN+U+rVV10 (U = 1.7 eV on Mn)", "starting_structure": "a calculated one from the Materials Project"}, "ground_state": {"method": "r²SCAN+U+rVV10", "program": "our DFT code", "energy_above_hull_meV_per_atom": 0, "magnetic_order": "antiferromagnetic"}, "notes_on_the_results": {"notes": ["The highest energy at which Rb 4p holds most of the states is −9.88 eV, and the next band begins 5.15 eV above that."]}, "run_times": {"this_property": ["Our DFT code, r²SCAN+U+rVV10 single point with density of states (20 atoms, 48 k-points, 360-point k-mesh for the density of states, spin-polarised): 76 s on 16 vCPUs (AMD EPYC)."]}}